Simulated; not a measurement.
{"material": "Ni₃Ge on CdSe(0001)", "family": "metallic compounds on III–V and II–VI semiconductors", "design": {"semiconductor": "CdSe", "face": "(0001)", "contact": "Ni3Ge"}, "name": "Ni₃Ge on CdSe(0001)", "semiconductor": "CdSe", "semiconductor_face": "(0001)", "contact": "Ni3Ge", "contact_structure": "Cu₃Au type", "contact_space_group": "Pm-3m", "spin": "none, so any magnetic order is left out", "terminating_element": null, "segregated_element": null, "method": "Periodic cells of alternating semiconductor and contact, each with two interfaces and its own orientation of the contact, which takes the strain. The learned potential PET-MAD chose each cell's endings and arrangement. Our DFT code then relaxed all but the semiconductor's middle in r²SCAN (PAW, 480 eV). A barrier joins r²SCAN's Fermi level to the bulk's HSE06 band edges through the electrostatic potential in that middle, with spin–orbit coupling in the valence edge. It is the named face's, and the interface energy is the mean of that face's and the opposite one's. The interface energy is against the bulk semiconductor and the strained contact, whose strain energy is the learned potential's, at the chemical potentials given, which are in the middle of any range that is left free, and against the pure element for any added atoms. That with no reservoir has each cell at the potentials that favour it least, of those that the two crystals allow. A relaxation has settled once its forces are under 0.12 eV/Å and the next step promises under 0.03 eV, or once they are under 0.35 eV/Å and two steps have gained under 0.03 eV.", "check_against_measurements": {"summary": "This method failed its comparison with measurements on such contacts. Against 47 published barriers of cleanly laid contacts on III–V crystals, nearly all pure metals and two on an antimony-covered face, it was 0.30 eV off (root mean square), and 0.19 eV too low on average. The difference between two contacts on one crystal was 0.22 eV off, which is worse than the 0.17 eV of predicting none, though the difference between two semiconductors under one metal did beat that. These compounds, the ordered alloys and interface energies are unchecked. So these values are this method's, and aren't known to be a real contact's.", "properties": {}}, "notes": ["on this polar face the barrier is rough, as the potential's slope in the semiconductor's middle is followed in a straight line to the face", "every interface is clean and at 0 K; the search lets the outer 3 to 4 Å of each crystal mix, which for a reactive metal can take up most or all of the contact, as that may be only 11 Å thick", "the search is short and can miss the lowest arrangement, and the barriers have no image lowering or band bending", "the k-mesh is shifted to leave out the zone's centre, so states at a band's very edge aren't sampled; a negative barrier means that the Fermi level lies in the band, and its size is rough", "VASP supplied the band edges' small steps from the k-mesh to the true extrema, and the spin–orbit shift", "the search could add or remove outer atoms, so the element that meets the contact needn't be the one that usually ends this face", "the comparison with measurements above has no II–VI crystal; in a separate one, electron barriers on ZnS, ZnTe and CdTe were nearly 0.4 eV too low"], "caution": "Some of these results are doubtful; see the notes after them.", "electron_barrier_eV": -0.44, "hole_barrier_eV": 1.85, "hse06_band_gap_eV": 1.41, "interface_energy_J_per_m2": 0.7, "interface_energy_with_no_reservoir_J_per_m2": 1.19, "values_are": "means over the cells", "cells_without_a_result": 0, "barrier_standard_error_eV": 0.1, "barrier_standard_error_is": "from the 0.14 eV by which such a contact's cells usually scatter", "chemical_potentials_against_the_elements_eV": {"Cd": -0.76, "Se": -0.76, "Ni": -0.16, "Ge": -0.49}, "cells": [{"contact_face": "(111)", "contact_strains_percent": [0.4, 0.4], "area_angstrom2": 65.4, "formula": "Cd27Ge22Ni63Se30", "electron_barrier_eV": -0.39, "hole_barrier_eV": 1.81, "interface_energy_J_per_m2": 0.89, "rough_electron_barrier_at_the_opposite_face_eV": 0.37, "k_mesh": [4, 4, 1], "largest_force_eV_per_angstrom": 0.027, "relaxation_settled": true, "thickest_mixed_layer_angstrom": 0.1, "contact_atoms": 85, "contact_atoms_over_3.6_angstrom_from_the_semiconductors": 60, "structure_from_the_learned_potential": {"lattice_angstrom": [[8.692, 0.0, 0.0], [-4.346, 7.528, 0.0], [1.456, 2.553, 40.05]], "species": ["Ge", "Ge", "Ge", "Ni", "Ni", "Ni", "Ni", "Ni", "Ni", "Ni", "Ni", "Ni", "Ge", "Ge", "Ge", "Ni", "Ni", "Ni", "Ni", "Ni", "Ni", "Ni", "Ni", "Ni", "Se", "Se", "Se", "Cd", "Cd", "Cd", "Se", "Se", "Se", "Se", "Cd", "Cd", "Cd", "Cd", "Se", "Se", "Se", "Se", "Cd", "Cd", "Cd", "Cd", "Se", "Se", "Se", "Se", "Cd", "Cd", "Cd", "Cd", "Se", "Se", "Se", "Se", "Cd", "Cd", "Cd", "Cd", "Se", "Se", "Se", "Se", "Cd", "Cd", "Cd", "Cd", "Se", "Se", "Se", "Se", "Cd", "Cd", "Cd", "Cd", "Ge", "Se", "Se", "Se", "Ni", "Ni", "Ni", "Ni", "Ni", "Ni", "Ni", "Ni", "Ni", "Ge", "Ge", "Ge", "Ni", "Ni", "Ni", "Ni", "Ni", "Ni", "Ni", "Ni", "Ni", "Ge", "Ge", "Ge", "Ge", "Ge", "Ge", "Ni", "Ni", "Ni", "Ni", "Ni", "Ni", "Ni", "Ni", "Ni", "Ge", "Ge", "Ge", "Ni", "Ni", "Ni", "Ni", "Ni", "Ni", "Ni", "Ni", "Ni", "Ge", "Ge", "Ge", "Ni", "Ni", "Ni", "Ni", "Ni", "Ni", "Ni", "Ni", "Ni"], "cartesian_positions_angstrom": [[-1.46, 2.502, -16.114], [2.886, 5.015, -16.114], [2.883, -0.006, -16.114], [0.721, 1.266, -16.153], [-3.625, 6.251, -16.152], [2.866, 7.522, -16.154], [0.723, 3.746, -16.123], [-1.478, 5.008, -16.125], [5.069, 3.769, -16.126], [2.869, 2.508, -16.125], [0.716, 6.283, -16.126], [5.062, 1.233, -16.124], [-0.012, -0.004, -14.254], [-0.013, 5.014, -14.216], [4.333, 2.505, -14.216], [-2.204, 6.251, -14.043], [2.139, 1.26, -14.045], [0.01, 2.495, -14.042], [4.354, 5.026, -14.046], [6.508, 1.224, -14.046], [2.157, 6.292, -14.046], [2.167, 3.766, -14.018], [-2.183, 3.747, -14.023], [4.322, -0.004, -14.023], [-1.553, 7.517, -12.182], [-1.413, 2.424, -12.182], [2.929, 5.095, -12.183], [1.49, 2.547, -11.692], [-2.894, 4.939, -11.696], [5.712, 0.016, -11.696], [8.683, 0.002, -9.519], [4.634, -0.006, -9.25], [6.37, 4.025, -9.251], [2.015, 3.51, -9.252], [2.398, 6.101, -8.402], [4.342, 2.51, -8.426], [-2.148, 6.56, -8.401], [-0.27, 2.398, -8.398], [2.173, 6.273, -5.757], [4.346, 2.509, -5.757], [-2.173, 6.273, -5.757], [0.0, 2.509, -5.757], [0.0, 0.0, -4.877], [6.519, 3.764, -4.877], [0.0, 7.528, -4.877], [2.173, 3.764, -4.877], [0.0, 0.0, -2.212], [6.519, 3.764, -2.212], [0.0, 7.528, -2.212], [2.173, 3.764, -2.212], [2.173, 6.273, -1.332], [4.346, 2.509, -1.332], [-2.173, 6.273, -1.332], [0.0, 2.509, -1.332], [2.173, 6.273, 1.332], [4.346, 2.509, 1.332], [-2.173, 6.273, 1.332], [0.0, 2.509, 1.332], [0.0, 0.0, 2.212], [6.519, 3.764, 2.212], [0.0, 7.528, 2.212], [2.173, 3.764, 2.212], [0.0, 0.0, 4.877], [6.519, 3.764, 4.877], [0.0, 7.528, 4.877], [2.173, 3.764, 4.877], [2.173, 6.273, 5.757], [4.346, 2.509, 5.757], [-2.173, 6.273, 5.757], [0.0, 2.509, 5.757], [2.061, 6.412, 8.418], [4.337, 2.504, 8.488], [-2.24, 6.104, 8.422], [0.188, 2.53, 8.42], [4.344, 7.52, 9.201], [-2.074, 3.579, 9.264], [2.272, 3.937, 9.323], [-0.195, 7.519, 9.309], [-0.022, 0.039, 11.816], [3.082, 0.075, 11.854], [-1.582, 2.686, 11.854], [2.829, 4.869, 11.856], [7.941, 1.286, 13.625], [3.622, 6.304, 13.63], [1.437, 0.054, 13.617], [-0.739, 6.287, 13.71], [1.42, 5.074, 13.71], [-0.712, 3.811, 13.707], [3.618, 1.32, 13.729], [5.758, 2.547, 13.729], [3.63, 3.784, 13.734], [5.748, 0.035, 13.867], [1.453, 2.581, 13.864], [-2.888, 5.032, 13.873], [7.246, 0.035, 15.758], [0.706, 1.284, 15.752], [-3.632, 6.326, 15.759], [0.704, 6.296, 15.79], [0.708, 3.819, 15.789], [-1.438, 5.055, 15.791], [5.055, 1.309, 15.797], [5.051, 3.788, 15.8], [2.904, 2.546, 15.798], [-1.459, 2.552, 15.772], [2.894, 0.039, 15.772], [2.886, 5.054, 15.775], [-0.007, 5.057, 17.847], [-0.008, 0.04, 17.829], [4.338, 2.548, 17.85], [-0.008, 2.544, 17.806], [-2.182, 3.8, 17.817], [6.516, 1.288, 17.81], [4.339, 5.066, 17.81], [2.168, 6.314, 17.808], [2.165, 3.802, 17.817], [4.336, 0.037, 17.816], [2.156, 1.288, 17.808], [-2.184, 6.31, 17.809], [5.788, 0.038, 19.854], [1.442, 2.547, 19.848], [-2.904, 5.057, 19.854], [1.442, 5.062, 19.85], [-0.734, 6.31, 19.854], [-0.732, 3.8, 19.849], [1.44, 0.035, 19.848], [-0.731, 1.292, 19.847], [3.614, 6.314, 19.851], [5.788, 2.544, 19.853], [3.618, 3.807, 19.85], [3.611, 1.292, 19.849], [-1.458, 2.547, 21.858], [2.894, 5.062, 21.858], [2.892, 0.035, 21.858], [7.237, 0.04, 21.893], [5.06, 1.291, 21.893], [0.719, 6.308, 21.894], [2.891, 2.548, 21.88], [0.718, 3.803, 21.88], [0.718, 1.29, 21.88], [-1.455, 5.053, 21.894], [-3.628, 6.312, 21.893], [5.062, 3.801, 21.894]]}, "structure_relaxed_in_r2scan": {"lattice_angstrom": [[8.692, 0.0, 0.0], [-4.346, 7.528, 0.0], [1.46, 2.559, 40.059]], "species": ["Ge", "Ge", "Ge", "Ni", "Ni", "Ni", "Ni", "Ni", "Ni", "Ni", "Ni", "Ni", "Ge", "Ge", "Ge", "Ni", "Ni", "Ni", "Ni", "Ni", "Ni", "Ni", "Ni", "Ni", "Se", "Se", "Se", "Cd", "Cd", "Cd", "Se", "Se", "Se", "Se", "Cd", "Cd", "Cd", "Cd", "Se", "Se", "Se", "Se", "Cd", "Cd", "Cd", "Cd", "Se", "Se", "Se", "Se", "Cd", "Cd", "Cd", "Cd", "Se", "Se", "Se", "Se", "Cd", "Cd", "Cd", "Cd", "Se", "Se", "Se", "Se", "Cd", "Cd", "Cd", "Cd", "Se", "Se", "Se", "Se", "Cd", "Cd", "Cd", "Cd", "Ge", "Se", "Se", "Se", "Ni", "Ni", "Ni", "Ni", "Ni", "Ni", "Ni", "Ni", "Ni", "Ge", "Ge", "Ge", "Ni", "Ni", "Ni", "Ni", "Ni", "Ni", "Ni", "Ni", "Ni", "Ge", "Ge", "Ge", "Ge", "Ge", "Ge", "Ni", "Ni", "Ni", "Ni", "Ni", "Ni", "Ni", "Ni", "Ni", "Ge", "Ge", "Ge", "Ni", "Ni", "Ni", "Ni", "Ni", "Ni", "Ni", "Ni", "Ni", "Ge", "Ge", "Ge", "Ni", "Ni", "Ni", "Ni", "Ni", "Ni", "Ni", "Ni", "Ni"], "cartesian_positions_angstrom": [[-1.462, 2.498, -16.124], [2.884, 5.014, -16.124], [2.879, -0.008, -16.124], [0.72, 1.266, -16.169], [-3.626, 6.254, -16.166], [2.868, 7.522, -16.166], [0.723, 3.747, -16.142], [-1.479, 5.009, -16.141], [5.069, 3.773, -16.146], [2.867, 2.508, -16.142], [0.717, 6.285, -16.145], [5.063, 1.232, -16.142], [-0.014, -0.007, -14.252], [-0.014, 5.012, -14.228], [4.332, 2.503, -14.231], [-2.202, 6.253, -14.06], [2.144, 1.252, -14.072], [0.0, 2.494, -14.069], [4.343, 5.02, -14.071], [6.504, 1.23, -14.063], [2.158, 6.282, -14.069], [2.166, 3.768, -14.046], [-2.181, 3.742, -14.054], [4.315, -0.007, -14.054], [-1.536, 7.525, -12.191], [-1.419, 2.443, -12.191], [2.922, 5.084, -12.191], [1.495, 2.564, -11.724], [-2.888, 4.934, -11.726], [5.702, 0.016, -11.726], [8.682, -0.003, -9.486], [4.639, -0.011, -9.235], [6.369, 4.027, -9.236], [2.012, 3.507, -9.234], [2.39, 6.086, -8.411], [4.34, 2.508, -8.429], [-2.137, 6.564, -8.412], [-0.281, 2.404, -8.412], [2.173, 6.273, -5.757], [4.346, 2.509, -5.757], [-2.173, 6.273, -5.757], [0.0, 2.509, -5.757], [0.0, 0.0, -4.877], [6.519, 3.764, -4.877], [0.0, 7.528, -4.877], [2.173, 3.764, -4.877], [0.0, 0.0, -2.212], [6.519, 3.764, -2.212], [0.0, 7.528, -2.212], [2.173, 3.764, -2.212], [2.173, 6.273, -1.332], [4.346, 2.509, -1.332], [-2.173, 6.273, -1.332], [0.0, 2.509, -1.332], [2.173, 6.273, 1.332], [4.346, 2.509, 1.332], [-2.173, 6.273, 1.332], [0.0, 2.509, 1.332], [0.0, 0.0, 2.212], [6.519, 3.764, 2.212], [0.0, 7.528, 2.212], [2.173, 3.764, 2.212], [0.0, 0.0, 4.877], [6.519, 3.764, 4.877], [0.0, 7.528, 4.877], [2.173, 3.764, 4.877], [2.173, 6.273, 5.757], [4.346, 2.509, 5.757], [-2.173, 6.273, 5.757], [0.0, 2.509, 5.757], [2.054, 6.418, 8.405], [4.341, 2.502, 8.474], [-2.239, 6.095, 8.405], [0.192, 2.541, 8.407], [4.349, 7.526, 9.198], [-2.071, 3.579, 9.289], [2.281, 3.944, 9.313], [-0.202, 7.516, 9.312], [-0.009, 0.031, 11.78], [3.044, 0.072, 11.862], [-1.566, 2.663, 11.864], [2.832, 4.892, 11.867], [7.953, 1.293, 13.604], [3.616, 6.303, 13.61], [1.447, 0.041, 13.608], [-0.723, 6.302, 13.732], [1.425, 5.051, 13.738], [-0.726, 3.818, 13.73], [3.628, 1.311, 13.749], [5.769, 2.55, 13.753], [3.62, 3.782, 13.757], [5.765, 0.034, 13.873], [1.447, 2.564, 13.874], [-2.893, 5.038, 13.871], [7.252, 0.034, 15.768], [0.703, 1.271, 15.768], [-3.639, 6.322, 15.768], [0.711, 6.289, 15.802], [0.703, 3.807, 15.8], [-1.442, 5.058, 15.798], [5.058, 1.304, 15.807], [5.049, 3.788, 15.81], [2.899, 2.538, 15.808], [-1.456, 2.546, 15.774], [2.89, 0.036, 15.773], [2.889, 5.056, 15.776], [-0.007, 5.056, 17.848], [-0.007, 0.037, 17.832], [4.338, 2.547, 17.85], [-0.006, 2.542, 17.809], [-2.178, 3.798, 17.814], [6.515, 1.288, 17.811], [4.34, 5.064, 17.814], [2.17, 6.315, 17.811], [2.166, 3.804, 17.814], [4.335, 0.035, 17.814], [2.16, 1.289, 17.811], [-2.184, 6.309, 17.808], [5.788, 0.039, 19.856], [1.443, 2.548, 19.852], [-2.903, 5.056, 19.856], [1.444, 5.062, 19.85], [-0.733, 6.31, 19.853], [-0.731, 3.802, 19.848], [1.442, 0.035, 19.847], [-0.731, 1.292, 19.847], [3.616, 6.315, 19.851], [5.788, 2.545, 19.854], [3.618, 3.806, 19.85], [3.615, 1.292, 19.848], [-1.455, 2.549, 21.857], [2.894, 5.062, 21.857], [2.893, 0.039, 21.858], [7.239, 0.042, 21.893], [5.063, 1.295, 21.894], [0.72, 6.313, 21.897], [2.894, 2.549, 21.88], [0.718, 3.806, 21.88], [0.719, 1.293, 21.882], [-1.452, 5.056, 21.894], [-3.627, 6.314, 21.893], [5.065, 3.804, 21.897]]}}, {"contact_face": "(100)", "contact_strains_percent": [6.5, 2.5], "area_angstrom2": 81.8, "formula": "Cd34Ge24Ni84Se40", "electron_barrier_eV": -0.48, "hole_barrier_eV": 1.9, "interface_energy_J_per_m2": 0.51, "rough_electron_barrier_at_the_opposite_face_eV": 0.31, "k_mesh": [4, 4, 1], "largest_force_eV_per_angstrom": 0.027, "relaxation_settled": true, "thickest_mixed_layer_angstrom": 0.0, "contact_atoms": 108, "contact_atoms_over_3.6_angstrom_from_the_semiconductors": 74, "structure_from_the_learned_potential": {"lattice_angstrom": [[0.0, 7.528, 0.0], [-10.865, -3.764, 0.0], [4.709, 1.618, 40.585]], "species": ["Ni", "Ni", "Ni", "Ni", "Ni", "Ge", "Ge", "Ge", "Ge", "Ni", "Ge", "Ge", "Ni", "Ni", "Ni", "Ni", "Ni", "Ni", "Ni", "Ni", "Ni", "Ni", "Ni", "Ni", "Se", "Se", "Se", "Se", "Cd", "Cd", "Cd", "Cd", "Se", "Se", "Se", "Se", "Se", "Cd", "Cd", "Cd", "Cd", "Cd", "Se", "Se", "Se", "Se", "Se", "Cd", "Cd", "Cd", "Cd", "Cd", "Se", "Se", "Se", "Se", "Se", "Cd", "Cd", "Cd", "Cd", "Cd", "Se", "Se", "Se", "Se", "Se", "Cd", "Cd", "Cd", "Cd", "Cd", "Se", "Se", "Se", "Se", "Se", "Cd", "Cd", "Cd", "Cd", "Cd", "Se", "Se", "Se", "Se", "Se", "Cd", "Cd", "Cd", "Cd", "Cd", "Se", "Se", "Se", "Se", "Se", "Se", "Ni", "Ni", "Ni", "Ni", "Ni", "Ni", "Ni", "Ni", "Ni", "Ni", "Ni", "Ni", "Ge", "Ge", "Ge", "Ge", "Ge", "Ge", "Ni", "Ni", "Ni", "Ni", "Ni", "Ni", "Ni", "Ni", "Ni", "Ni", "Ni", "Ni", "Ni", "Ni", "Ni", "Ni", "Ni", "Ni", "Ge", "Ni", "Ge", "Ni", "Ge", "Ni", "Ge", "Ni", "Ge", "Ni", "Ge", "Ni", "Ni", "Ni", "Ni", "Ni", "Ni", "Ni", "Ni", "Ni", "Ni", "Ni", "Ni", "Ni", "Ge", "Ni", "Ge", "Ni", "Ge", "Ni", "Ge", "Ni", "Ge", "Ni", "Ge", "Ni", "Ni", "Ni", "Ni", "Ni", "Ni", "Ni", "Ni", "Ni", "Ni", "Ni", "Ni", "Ni"], "cartesian_positions_angstrom": [[-10.279, -1.21, -15.597], [-3.119, 6.257, -15.573], [-3.121, 2.451, -15.567], [-6.69, -1.187, -15.556], [-10.249, 2.431, -15.561], [-1.3, 0.59, -15.546], [-8.511, 4.321, -15.528], [-4.862, 4.334, -15.516], [-1.218, 4.372, -15.529], [-6.722, 2.389, -15.502], [-4.923, 0.601, -15.483], [-8.491, 0.614, -15.476], [-6.695, 4.34, -14.042], [-10.32, -3.165, -14.03], [-1.261, 2.477, -13.996], [-1.193, 6.252, -13.987], [-3.057, 4.362, -13.943], [-8.517, -1.291, -13.888], [-4.875, -1.293, -13.858], [-3.076, 0.58, -13.86], [-10.315, 0.635, -13.815], [-4.934, 2.447, -13.812], [-8.539, 2.472, -13.765], [-6.71, 0.615, -13.699], [-10.411, -1.401, -12.491], [-3.017, 2.548, -12.482], [-2.887, 6.159, -12.466], [-6.71, -1.524, -12.431], [-10.527, 2.905, -11.891], [-6.733, 2.982, -11.854], [-8.591, 0.718, -11.731], [-4.913, 0.605, -11.677], [-10.843, 3.724, -9.381], [-6.498, 3.715, -9.317], [-4.346, 0.072, -9.209], [-8.695, 0.015, -9.219], [-2.146, 3.804, -9.481], [-10.98, -1.224, -8.449], [-6.501, -1.262, -8.424], [-8.689, 2.543, -8.368], [-2.115, 6.179, -8.432], [-4.208, 2.629, -8.393], [-10.865, -1.255, -5.757], [-6.519, -1.255, -5.757], [-8.692, 2.509, -5.757], [-2.173, 6.273, -5.757], [-4.346, 2.509, -5.757], [-8.692, 0.0, -4.877], [-4.346, 0.0, -4.877], [-6.519, 3.764, -4.877], [0.0, 0.0, -4.877], [-2.173, 3.764, -4.877], [-8.692, 0.0, -2.212], [-4.346, 0.0, -2.212], [-6.519, 3.764, -2.212], [0.0, 0.0, -2.212], [-2.173, 3.764, -2.212], [-10.865, -1.255, -1.332], [-6.519, -1.255, -1.332], [-8.692, 2.509, -1.332], [-2.173, 6.273, -1.332], [-4.346, 2.509, -1.332], [-10.865, -1.255, 1.332], [-6.519, -1.255, 1.332], [-8.692, 2.509, 1.332], [-2.173, 6.273, 1.332], [-4.346, 2.509, 1.332], [-8.692, 0.0, 2.212], [-4.346, 0.0, 2.212], [-6.519, 3.764, 2.212], [0.0, 0.0, 2.212], [-2.173, 3.764, 2.212], [-8.692, 0.0, 4.877], [-4.346, 0.0, 4.877], [-6.519, 3.764, 4.877], [0.0, 0.0, 4.877], [-2.173, 3.764, 4.877], [-10.865, -1.255, 5.757], [-6.519, -1.255, 5.757], [-8.692, 2.509, 5.757], [-2.173, 6.273, 5.757], [-4.346, 2.509, 5.757], [-10.89, -1.272, 8.445], [-6.576, -1.25, 8.435], [-8.687, 2.555, 8.446], [-2.183, 6.344, 8.46], [-4.31, 2.501, 8.439], [-2.162, 3.824, 9.196], [-8.743, 0.04, 9.211], [-6.477, 3.766, 9.253], [-4.411, 0.002, 9.313], [-10.859, -3.738, 9.439], [-9.295, 4.106, 11.852], [-1.956, 0.355, 11.854], [-5.553, 0.332, 11.854], [-5.646, 4.089, 11.864], [-9.21, 0.32, 11.881], [-1.993, 4.08, 11.889], [-1.986, 5.989, 13.276], [-9.232, 2.22, 13.28], [-5.61, -1.55, 13.284], [-5.607, 2.209, 13.29], [-9.234, -1.559, 13.302], [-3.808, 4.09, 13.309], [-0.174, 4.091, 13.31], [-7.405, 0.325, 13.306], [-1.986, 2.205, 13.315], [-7.438, 4.09, 13.311], [-3.783, 0.33, 13.333], [-0.183, 0.333, 13.366], [-7.417, -1.555, 14.923], [-7.423, 2.207, 14.92], [-3.797, 5.97, 14.924], [-0.178, 5.964, 14.93], [-0.174, 2.221, 14.938], [-3.805, 2.214, 14.93], [-5.614, 4.095, 14.969], [-1.99, 4.106, 14.974], [-9.225, 0.336, 14.97], [-5.61, 0.328, 14.973], [-9.219, 4.088, 14.982], [-1.995, 0.32, 14.988], [-1.991, 5.975, 16.637], [-3.802, 4.092, 16.628], [-5.611, -1.553, 16.625], [-7.416, 4.092, 16.635], [-9.228, -1.553, 16.624], [-0.174, 0.329, 16.629], [-1.992, 2.212, 16.621], [-3.804, 0.329, 16.636], [-5.615, 2.211, 16.624], [-7.419, 0.328, 16.629], [-9.23, 2.211, 16.628], [-0.175, 4.093, 16.63], [-3.802, 5.975, 18.311], [-1.989, 4.086, 18.315], [-7.419, -1.551, 18.313], [-5.608, 4.091, 18.318], [-0.175, 2.21, 18.312], [-9.229, 4.095, 18.316], [-3.801, 2.213, 18.314], [-1.986, 0.337, 18.315], [-7.42, 2.211, 18.314], [-5.614, 0.333, 18.318], [-0.173, 5.977, 18.31], [-9.227, 0.328, 18.315], [-1.988, 5.976, 19.982], [-3.8, 4.095, 20.001], [-5.61, -1.55, 19.995], [-7.421, 4.094, 19.997], [-9.227, -1.553, 20.003], [-0.172, 0.329, 19.999], [-1.986, 2.211, 20.005], [-3.801, 0.33, 19.997], [-5.614, 2.213, 20.008], [-7.423, 0.33, 20.005], [-9.234, 2.211, 19.999], [-0.171, 4.094, 19.992], [-3.791, 5.98, 21.689], [-1.976, 4.119, 21.665], [-7.418, -1.551, 21.694], [-5.618, 4.114, 21.68], [-0.176, 2.211, 21.678], [-9.223, 4.088, 21.685], [-3.794, 2.207, 21.671], [-1.986, 0.306, 21.673], [-7.425, 2.214, 21.688], [-5.612, 0.316, 21.685], [-0.182, 5.974, 21.692], [-9.234, 0.334, 21.686], [-1.982, 5.973, 23.429], [-3.777, 4.092, 23.328], [-5.608, -1.547, 23.394], [-7.415, 4.095, 23.389], [-9.258, -1.554, 23.357], [-0.188, 0.325, 23.354], [-1.992, 2.218, 23.322], [-3.78, 0.327, 23.359], [-5.589, 2.222, 23.321], [-7.426, 0.332, 23.384], [-9.227, 2.209, 23.381], [-0.202, 4.09, 23.364]]}, "structure_relaxed_in_r2scan": {"lattice_angstrom": [[0.0, 7.528, 0.0], [-10.865, -3.764, 0.0], [4.711, 1.602, 40.565]], "species": ["Ni", "Ni", "Ni", "Ni", "Ni", "Ge", "Ge", "Ge", "Ge", "Ni", "Ge", "Ge", "Ni", "Ni", "Ni", "Ni", "Ni", "Ni", "Ni", "Ni", "Ni", "Ni", "Ni", "Ni", "Se", "Se", "Se", "Se", "Cd", "Cd", "Cd", "Cd", "Se", "Se", "Se", "Se", "Se", "Cd", "Cd", "Cd", "Cd", "Cd", "Se", "Se", "Se", "Se", "Se", "Cd", "Cd", "Cd", "Cd", "Cd", "Se", "Se", "Se", "Se", "Se", "Cd", "Cd", "Cd", "Cd", "Cd", "Se", "Se", "Se", "Se", "Se", "Cd", "Cd", "Cd", "Cd", "Cd", "Se", "Se", "Se", "Se", "Se", "Cd", "Cd", "Cd", "Cd", "Cd", "Se", "Se", "Se", "Se", "Se", "Cd", "Cd", "Cd", "Cd", "Cd", "Se", "Se", "Se", "Se", "Se", "Se", "Ni", "Ni", "Ni", "Ni", "Ni", "Ni", "Ni", "Ni", "Ni", "Ni", "Ni", "Ni", "Ge", "Ge", "Ge", "Ge", "Ge", "Ge", "Ni", "Ni", "Ni", "Ni", "Ni", "Ni", "Ni", "Ni", "Ni", "Ni", "Ni", "Ni", "Ni", "Ni", "Ni", "Ni", "Ni", "Ni", "Ge", "Ni", "Ge", "Ni", "Ge", "Ni", "Ge", "Ni", "Ge", "Ni", "Ge", "Ni", "Ni", "Ni", "Ni", "Ni", "Ni", "Ni", "Ni", "Ni", "Ni", "Ni", "Ni", "Ni", "Ge", "Ni", "Ge", "Ni", "Ge", "Ni", "Ge", "Ni", "Ge", "Ni", "Ge", "Ni", "Ni", "Ni", "Ni", "Ni", "Ni", "Ni", "Ni", "Ni", "Ni", "Ni", "Ni", "Ni"], "cartesian_positions_angstrom": [[-10.297, -1.186, -15.6], [-3.123, 6.271, -15.579], [-3.11, 2.459, -15.575], [-6.68, -1.153, -15.556], [-10.265, 2.431, -15.573], [-1.306, 0.601, -15.557], [-8.518, 4.298, -15.524], [-4.852, 4.346, -15.528], [-1.213, 4.386, -15.538], [-6.718, 2.383, -15.506], [-4.923, 0.614, -15.489], [-8.495, 0.637, -15.484], [-6.686, 4.371, -14.063], [-10.334, -3.139, -14.038], [-1.286, 2.492, -13.974], [-1.205, 6.269, -13.988], [-3.054, 4.375, -13.934], [-8.519, -1.28, -13.892], [-4.852, -1.28, -13.837], [-3.074, 0.595, -13.844], [-10.323, 0.619, -13.804], [-4.914, 2.463, -13.823], [-8.546, 2.465, -13.776], [-6.7, 0.591, -13.672], [-10.407, -1.396, -12.498], [-3.05, 2.565, -12.478], [-2.874, 6.17, -12.465], [-6.706, -1.52, -12.439], [-10.525, 2.91, -11.922], [-6.718, 2.977, -11.906], [-8.593, 0.717, -11.728], [-4.902, 0.599, -11.681], [-10.842, 3.715, -9.389], [-6.496, 3.7, -9.339], [-4.343, 0.056, -9.193], [-8.694, -0.002, -9.201], [-2.145, 3.791, -9.448], [-10.971, -1.246, -8.47], [-6.502, -1.286, -8.449], [-8.688, 2.534, -8.382], [-2.116, 6.184, -8.449], [-4.22, 2.617, -8.405], [-10.865, -1.255, -5.757], [-6.519, -1.255, -5.757], [-8.692, 2.509, -5.757], [-2.173, 6.273, -5.757], [-4.346, 2.509, -5.757], [-8.692, 0.0, -4.877], [-4.346, 0.0, -4.877], [-6.519, 3.764, -4.877], [0.0, 0.0, -4.877], [-2.173, 3.764, -4.877], [-8.692, 0.0, -2.212], [-4.346, 0.0, -2.212], [-6.519, 3.764, -2.212], [0.0, 0.0, -2.212], [-2.173, 3.764, -2.212], [-10.865, -1.255, -1.332], [-6.519, -1.255, -1.332], [-8.692, 2.509, -1.332], [-2.173, 6.273, -1.332], [-4.346, 2.509, -1.332], [-10.865, -1.255, 1.332], [-6.519, -1.255, 1.332], [-8.692, 2.509, 1.332], [-2.173, 6.273, 1.332], [-4.346, 2.509, 1.332], [-8.692, 0.0, 2.212], [-4.346, 0.0, 2.212], [-6.519, 3.764, 2.212], [0.0, 0.0, 2.212], [-2.173, 3.764, 2.212], [-8.692, 0.0, 4.877], [-4.346, 0.0, 4.877], [-6.519, 3.764, 4.877], [0.0, 0.0, 4.877], [-2.173, 3.764, 4.877], [-10.865, -1.255, 5.757], [-6.519, -1.255, 5.757], [-8.692, 2.509, 5.757], [-2.173, 6.273, 5.757], [-4.346, 2.509, 5.757], [-10.885, -1.263, 8.437], [-6.553, -1.238, 8.433], [-8.713, 2.566, 8.442], [-2.177, 6.344, 8.451], [-4.33, 2.509, 8.433], [-2.173, 3.814, 9.21], [-8.723, 0.041, 9.224], [-6.511, 3.774, 9.277], [-4.376, 0.016, 9.351], [-10.881, -3.713, 9.494], [-9.267, 4.108, 11.867], [-1.962, 0.351, 11.867], [-5.571, 0.331, 11.868], [-5.634, 4.087, 11.881], [-9.212, 0.317, 11.901], [-1.993, 4.078, 11.911], [-1.985, 5.99, 13.266], [-9.232, 2.222, 13.268], [-5.604, -1.55, 13.273], [-5.608, 2.207, 13.282], [-9.23, -1.562, 13.298], [-3.805, 4.088, 13.303], [-0.172, 4.089, 13.297], [-7.407, 0.324, 13.304], [-1.985, 2.199, 13.308], [-7.428, 4.09, 13.308], [-3.787, 0.328, 13.318], [-0.177, 0.332, 13.352], [-7.412, -1.556, 14.934], [-7.422, 2.208, 14.932], [-3.794, 5.971, 14.933], [-0.177, 5.963, 14.936], [-0.172, 2.223, 14.945], [-3.803, 2.211, 14.939], [-5.609, 4.093, 14.969], [-1.983, 4.106, 14.972], [-9.232, 0.338, 14.97], [-5.607, 0.325, 14.971], [-9.216, 4.083, 14.981], [-1.997, 0.314, 14.984], [-1.986, 5.973, 16.635], [-3.797, 4.092, 16.62], [-5.608, -1.554, 16.621], [-7.413, 4.091, 16.634], [-9.227, -1.554, 16.614], [-0.174, 0.327, 16.615], [-1.988, 2.209, 16.61], [-3.802, 0.326, 16.635], [-5.61, 2.208, 16.616], [-7.42, 0.326, 16.618], [-9.227, 2.209, 16.625], [-0.175, 4.091, 16.635], [-3.803, 5.969, 18.315], [-1.994, 4.077, 18.304], [-7.419, -1.552, 18.318], [-5.6, 4.086, 18.305], [-0.175, 2.205, 18.317], [-9.235, 4.096, 18.3], [-3.798, 2.212, 18.318], [-1.98, 0.341, 18.301], [-7.416, 2.206, 18.319], [-5.619, 0.334, 18.304], [-0.17, 5.979, 18.315], [-9.219, 0.323, 18.302], [-1.987, 5.974, 19.96], [-3.799, 4.089, 20.0], [-5.606, -1.554, 19.98], [-7.422, 4.092, 19.982], [-9.225, -1.555, 19.996], [-0.174, 0.329, 19.998], [-1.985, 2.21, 20.004], [-3.8, 0.329, 19.978], [-5.611, 2.212, 20.003], [-7.42, 0.328, 20.005], [-9.234, 2.21, 19.986], [-0.168, 4.09, 19.974], [-3.786, 5.981, 21.678], [-1.973, 4.129, 21.654], [-7.411, -1.555, 21.674], [-5.618, 4.12, 21.669], [-0.174, 2.21, 21.66], [-9.223, 4.08, 21.676], [-3.795, 2.194, 21.66], [-1.998, 0.292, 21.666], [-7.427, 2.211, 21.666], [-5.596, 0.305, 21.678], [-0.188, 5.969, 21.673], [-9.242, 0.336, 21.678], [-1.979, 5.971, 23.432], [-3.775, 4.092, 23.315], [-5.607, -1.552, 23.389], [-7.418, 4.093, 23.364], [-9.254, -1.555, 23.336], [-0.19, 0.32, 23.334], [-1.991, 2.218, 23.294], [-3.778, 0.316, 23.374], [-5.593, 2.221, 23.294], [-7.423, 0.328, 23.355], [-9.222, 2.206, 23.366], [-0.202, 4.091, 23.354]]}}], "notes_on_the_results": {"notes": ["in cells 1 and 2 the two interfaces together are rich in the semiconductor's anions, as the search could choose among a face's endings and add atoms; a real contact with fewer to draw on could have another barrier", "at electron barriers under 0.16 eV the Fermi level is inside r²SCAN's own conduction band, whose electrons may hold the barrier up", "the search could add or remove atoms at the chemical potentials given, as if from a reservoir, and the interface energy includes what that gained; had the two crystals been their only source, with pure elements left over, the same cells would give 1.19 J/m², or less if those elements reacted in turn", "the calculated gap is 0.2 to 0.4 eV narrower than the measured one"]}, "run_times": ["structure search with the learned potential PET-MAD, 2 runs (142 to 182 atoms): 627 to 914 s each on 16 vCPUs (AMD EPYC).", "r²SCAN relaxation in our DFT code, 2 runs (142 to 182 atoms): 434 to 449 s each on 16 vCPUs (AMD EPYC).", "r²SCAN single point in our DFT code (142 atoms): 991 s on 60 vCPUs (Intel Xeon).", "r²SCAN single point in our DFT code (182 atoms): 478 s on 60 vCPUs (Intel Xeon)."]}